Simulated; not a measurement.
{"formula": "Cs2BeF4", "space_group": "Pnma", "property": "lattice thermal conductivity", "of": {"temperature_K": 300}, "method": {"name": "the phonons' Boltzmann equation with three-phonon, four-phonon and isotope scattering, and wave-like tunnelling between branches, on forces from r²SCAN", "program": "The DFT code, phono3py 4.13 and FourPhonon 1.3, with our own scripts for the force constants", "known_error": "In our tests near 300 K, some in PBEsol, crystals that were too anharmonic for this method or had imaginary modes came out at 0.3 to 4 times the measured value."}, "notes": ["The crystal is taken as perfectly ordered, and any mixing of its elements on one kind of site, as in a solid solution, would usually lower the conductivity, and greatly if their masses differ widely.", "An element's sites are numbered in the order in which the structure lists them.", "Wavevectors q are in the reciprocal axes of the conventional cell.", "The remaining notes are on the crystal's structure and ground state.", "The gap of a halide in r²SCAN is typically 25 to 35% too narrow, by our tests."], "caution": "Some of these results are doubtful; see the notes after them.", "structure": {"cell": {"a": 8.155, "b": 6.129, "c": 10.698}, "sites": [["Cs", "4c", 0.0149, 0.25, 0.1878], ["Cs", "4c", 0.3369, 0.25, 0.905], ["Be", "4c", 0.256, 0.25, 0.5838], ["F", "4c", 0.1947, 0.25, 0.4454], ["F", "4c", 0.4458, 0.25, 0.5918], ["F", "8d", 0.1872, 0.0425, 0.6494]], "relaxed_in": "r²SCAN", "starting_structure": "a calculated one from the Materials Project"}, "values": {"conductivity_W_per_m_K": null}, "ground_state": {"method": "r²SCAN", "program": "dft", "energy_above_hull_meV_per_atom": 0, "magnetic_order": "none"}, "notes_on_the_results": {"notes": ["The conductivity isn't settled, since at 300 K the calculated widths of its phonons are on average 11.5% of their frequencies, and we trust this perturbation theory only up to 8%. Without four-phonon scattering, whose calculated rates are unsure once they are so high, the mean width would be 4.5%. The fitted force constants give no imaginary phonon.", "The solution itself came to 0.53 W/(m K), as a mean over directions. That and the figures below may be far off, and count as no values. In our tests, crystals that were too anharmonic mostly came out at 0.4 to 0.9 times their measured conductivities, but CuI at 4 times. The force constants were fitted to the forces in 50 randomly displaced supercells, with Born charges found by perturbation theory with r²SCAN.", "By direction, the solution came to 0.52 W/(m K) along a, 0.54 along b and 0.52 along c.", "The heat capacity is 1.80 MJ/(m³ K). In displacements as large as classical thermal motion's, the cubic forces are 23% of the harmonic ones. The strongest bonds set that figure, which says little of a loosely held atom. Over all the modes, most of which carry little heat, the phonons' widths are on average 11.5% of their frequencies, and would be 4.5% without four-phonon scattering. Four-phonon collisions make 19% of the scattering of those that carry the heat.", "Half of the heat is carried by phonons below 31 cm⁻¹, and nine tenths below 82, in a spectrum that reaches 862 and whose widest gap runs from 543 to 786. Half is carried by free paths of over 7.3 nm, in modes that hold 0.75% of the heat capacity. Half is carried by phonons that are faster than 1.6 km/s, and half by those that live longer than 4.4 ps. These medians follow whichever modes still carry the heat, so more scattering can raise them.", "By frequency, in steps of 20 cm⁻¹ from zero, the shares of the heat are 26, 45, 11, 8, 1, 1, 2 and 2%, with 4% above 160. By branch, counted from the lowest at each wavevector, the first 6 carry 21, 25, 24, 4, 4 and 1%, and the other 78 together 22%.", "These are the 8 modes with the largest shares of the heat on this mesh of 175 wavevectors, each with its number of equivalent wavevectors, its frequency, speed and lifetime, and their joint share: branch 3 at q = (0, 0, 1/5), ×2, 19 cm⁻¹, 3.0 km/s, 17 ps, 5.6%; branch 3 at q = (1/5, 0, 1/5), ×4, 32 cm⁻¹, 2.8 km/s, 5.7 ps, 3.6%; branch 3 at q = (1/5, 1/7, 0), ×4, 36 cm⁻¹, 2.9 km/s, 4.6 ps, 3.3%; branch 3 at q = (0, 1/7, 0), ×2, 25 cm⁻¹, 3.1 km/s, 7.0 ps, 3.2%; branch 2 at q = (0, 0, 1/5), ×2, 12 cm⁻¹, 1.8 km/s, 23 ps, 2.8%; branch 2 at q = (1/5, 0, 0), ×2, 15 cm⁻¹, 1.8 km/s, 14 ps, 2.4%; branch 1 at q = (1/5, 0, 0), ×2, 15 cm⁻¹, 1.8 km/s, 14 ps, 2.3%; branch 3 at q = (0, 1/7, 1/5), ×4, 31 cm⁻¹, 2.9 km/s, 3.4 ps, 2.2%. The modes nearest Γ also stand for the longer waves that the mesh misses, so their shares, and those of the lowest frequencies, depend on the mesh. The four-phonon rates are sampled at random, so the lifetime and share of a mode that is scattered mostly that way can be far off.", "It would be 23% higher without four-phonon scattering, the same with one isotope of each element, and the same by relaxation times. Tunnelling between modes gives 34% of it, or 0.18 W/(m K), which is left out of the shares of the heat above. Our own correction for the longest sound waves, which phono3py's mesh samples poorly, gives 11% of the conductivity. In grains of 100 nm, whose walls scatter every phonon, it is 0.49 W/(m K), or 92% as much. That includes 0.18 W/(m K) of tunnelling, which was calculated again with the walls' scattering added to the modes' widths. Of the heat in those grains, tunnelling aside, half is carried below 32 cm⁻¹ and nine tenths below 118, and the lowest three branches carry 66%. With tunnelling, the conductivity within such a grain is 0.49 W/(m K) along a, 0.51 along b and 0.47 along c. Tunnelling isn't calculated again for the mean values without four-phonon scattering and with one isotope of each element, but is held at 0.18 W/(m K).", "By the fitted force constants, the lowest optical mode at Γ is 43 cm⁻¹, with 82% of its kinetic energy on Cs (51% on Cs2 and 30% on Cs1) and 17% on F (11% on F3); and the lowest mode of the waves that double the cell, at q = (0, 0, 1/2), is 27 cm⁻¹, moving the atoms mostly along b, with 78% of its kinetic energy on Cs (40% on Cs2 and 39% on Cs1) and 19% on F (10% on F3). Under 40 cm⁻¹ the fit can be off by tens of cm⁻¹, and can hide a weak instability. A mode can be low because its atoms are heavy, so these shares needn't show which atom is held most loosely.", "At 300 K its phonons are strongly damped. Heat then also shifts their frequencies, which is left out, and can change the value by a third or more.", "A separate calculation of its harmonic spectrum, by frozen waves, found no imaginary mode at its own wavevectors.", "The remaining notes are on the crystal's structure and ground state.", "Learned potentials relaxed some other structures of this formula and put them higher, and DFT didn't calculate them, so one may still be lower."]}, "run_times": {"this_property": ["Drawing of randomly displaced supercells: 2 s on 4 vCPUs (AMD EPYC).", "r²SCAN single point, 54 runs: from 7 s (84 atoms, 2 k-points) to 42 s (140 atoms, 6 k-points) on 16 vCPUs (AMD EPYC), summing to 15 min.", "r²SCAN DFPT permittivity and Born charges with their ground state (28 atoms, 24 k-points, further k-points of its own for the field's response): 18 s on 16 vCPUs (AMD EPYC).", "phono3py and FourPhonon, phonon Boltzmann transport with three-phonon scattering and randomly sampled four-phonon processes, after a fit of force constants to given forces (28 atoms, 175 three-phonon q-points): 4.5 min on 16 vCPUs (AMD EPYC).", "Together these used 5.3 vCPU-hours."]}}